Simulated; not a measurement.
{"formula": "BaAg2GeS4", "space_group": "I-42m", "property": "Raman spectrum", "method": {"name": "harmonic modes at Γ, from force constants, Born charges and Raman tensors by perturbation theory in r²SCAN, with Placzek's formula for a powder's areas at 532 nm and 300 K, off resonance", "program": "The DFT code, with our own scripts for the modes, their symmetries and their areas", "known_error": "In our tests on 40 insulators, half of 110 measured Raman lines were met within 1.4%, and nine in ten within 7%; the line of largest area was the one that is measured strongest in 8 of 10 crystals (whose spectra we took from memory), and no efficiency was set against a measured one."}, "notes": ["Strongest means of largest area. Widths aren't calculated, and a narrow line may stand taller.", "A mode whose frequency is imaginary or zero has no Raman strength.", "Only a few kinds of bond are examined in naming a mode's motion, so it may also stretch others.", "A negative frequency is an imaginary one.", "The remaining notes are on the crystal's structure and ground state.", "r²SCAN puts Cu's and Ag's filled d levels too high, so such a compound's gap is typically 0.6 to 1.1 eV too narrow, and can close."], "caution": "Some of these results are doubtful; see the notes after them.", "values": {"lines_allowed_by_symmetry": 14, "strongest_line_cm-1": 363, "strongest_line_percent_of_area": 61, "strongest_line_efficiency_1e-9_per_cm_per_sr": 2300, "total_efficiency_1e-9_per_cm_per_sr": 3900, "lines": [{"frequency_cm-1": -12, "symmetry": "B1", "area_percent_of_strongest": null, "kinetic_energy_and_motion": "Ag 100%"}, {"frequency_cm-1": 51, "symmetry": "E", "area_percent_of_strongest": "<1", "kinetic_energy_and_motion": "Ba 44%, Ag 38%, S 18%"}, {"frequency_cm-1": 53, "symmetry": "B2", "area_percent_of_strongest": 6, "kinetic_energy_and_motion": "Ag 58%, Ba 31%"}, {"frequency_cm-1": 82, "symmetry": "E", "area_percent_of_strongest": 1, "kinetic_energy_and_motion": "Ag 83%"}, {"frequency_cm-1": 109, "symmetry": "B2", "area_percent_of_strongest": 1, "kinetic_energy_and_motion": "Ba 42%, S 29%, Ge 25%"}, {"frequency_cm-1": 117, "symmetry": "E", "area_percent_of_strongest": 1, "kinetic_energy_and_motion": "S 29%, Ge 29%, Ba 22%"}, {"frequency_cm-1": 160, "symmetry": "E", "area_percent_of_strongest": "<1", "kinetic_energy_and_motion": "S 75%; turns GeS₄ groups"}, {"frequency_cm-1": 182, "symmetry": "A1", "area_percent_of_strongest": 3, "kinetic_energy_and_motion": "S 100%; bends GeS₄ groups"}, {"frequency_cm-1": 212, "symmetry": "B2", "area_percent_of_strongest": 5, "kinetic_energy_and_motion": "S 67%, Ge 31%; bends GeS₄ groups"}, {"frequency_cm-1": 222, "symmetry": "B1", "area_percent_of_strongest": 19, "kinetic_energy_and_motion": "S 100%; bends GeS₄ groups"}, {"frequency_cm-1": 240, "symmetry": "E", "area_percent_of_strongest": 23, "kinetic_energy_and_motion": "S 78%; bends GeS₄ groups"}, {"frequency_cm-1": 363, "symmetry": "A1", "area_percent_of_strongest": 100, "kinetic_energy_and_motion": "S 100%; stretches Ge–S symmetrically"}, {"frequency_cm-1": 375, "symmetry": "B2", "area_percent_of_strongest": 1, "kinetic_energy_and_motion": "S 71%, Ge 29%; stretches Ge–S antisymmetrically"}, {"frequency_cm-1": 389, "symmetry": "E", "area_percent_of_strongest": 3, "kinetic_energy_and_motion": "S 72%, Ge 28%; stretches Ge–S antisymmetrically"}], "optical_modes_by_where_symmetry_allows_them": {"Raman": "2A1 + 2B1", "Raman and infrared": "4B2 + 6E", "neither Raman nor infrared": "A2"}, "mean_electronic_permittivity": 6.0}, "structure": {"cell": {"a": 6.827, "c": 8.137}, "sites": [["Ag", "4d", 0, 0.5, 0.25], ["Ba", "2a", 0, 0, 0], ["Ge", "2b", 0, 0, 0.5], ["S", "8i", 0.189, 0.189, 0.3447]], "relaxed_in": "r²SCAN", "starting_structure": "a measured one from the Crystallography Open Database"}, "ground_state": {"method": "r²SCAN", "program": "dft", "energy_above_hull_meV_per_atom": 0, "magnetic_order": "none"}, "notes_on_the_results": {"notes": ["In the vibration at 363 cm⁻¹, with the largest move of an atom taken as 0.1 Å, the first-order changes of length include +0.10 Å for Ge–S (2.22 Å long), −0.04 Å for Ag–S (2.60 Å long) and −0.06 to 0.00 Å for Ba–S (3.26 to 3.35 Å long, and changing most at 3.26).", "With a least direct gap of only 1.50 eV in r²SCAN, the Raman strengths are rough, and in our test a gap of 1.2 eV gave ZnO the wrong strongest line. They grow fast as a gap narrows, so any error in the gap shows in them, and a laser of 2.33 eV that is near the real gap, or above it, gives other strengths, by resonance.", "The lowest frequency is too near zero to tell whether the crystal would distort, since for such a vibration a real one under 20 cm⁻¹ can't be told from an imaginary one.", "Polar modes are given at their transverse frequencies, with only the Raman area that is scattered within about 15 cm⁻¹ of those. Their longitudinal and oblique waves scatter at other frequencies, up to 409 cm⁻¹, and are left out of the lines, the total and the shares.", "Its harmonic spectrum, by frozen waves, has a mode of 12i cm⁻¹ at Γ, so the crystal may distort at 0 K, and all of this is for the undistorted structure."]}, "run_times": {"this_property": ["r²SCAN DFPT Γ-point phonons, permittivity and Born charges with their ground state (8 atoms, 5×5×5 k-mesh, further k-points of its own for the field's response): 37 s on 16 vCPUs (AMD EPYC).", "r²SCAN DFPT Raman tensors and χ⁽²⁾ with their ground state (8 atoms, 4×4×4 k-mesh, 6×6×6 k-mesh for the density and further k-points of its own for the field's response): 4.0 min on 16 vCPUs (AMD EPYC).", "Together these used 74 vCPU-minutes."]}}